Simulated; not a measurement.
{"formula": "Gd3Ta2N6", "space_group": "I4/mmm", "property": "relaxed structure and formation energy", "method": {"name": "r²SCAN", "program": "dft", "known_error": "On compounds other than oxides and halides in our tests, it missed measured formation enthalpies by 0.06 eV per atom and volumes by 1.6% on average. Its competing phases and elements may have used any of our builds. Put on one zero, their energies agreed within 0.13 meV per atom in nine of ten, but about one magnetic run in fifty ended in another state."}, "notes": ["A learned potential took the relaxation's first steps, and DFT finished it. No distortion of lower symmetry was looked for, except any that an order of spins or orbitals brings, so the crystal may be unstable against one.", "The values with spin–orbit coupling rest on a further run, with no atom moved and the spins started along c. All the others leave it out.", "The hull is built from a list of measured and predicted phases of these elements, in the same method. Most of those were relaxed by a learned potential and then loosely by DFT, which in a few left the potential's cell as it was.", "In our tests the cohesive energies of 22 transition metals missed by 0.4 eV per atom on average, and a compound carries its elements' errors in proportion.", "The states at the Fermi level are averaged over about 0.1 eV.", "A label such as Gd1 counts that element's sites, in the structure's order.", "The formation energy is relative to ferromagnetic hcp Gd, bcc Ta and N₂ molecules.", "Our list of phases has no other structure of this formula, so none was compared.", "r²SCAN can choose the wrong magnetic order in a metal."], "caution": "Some of these results are doubtful; see the notes after them.", "structure": {"cell": {"a": 4.005, "c": 19.204}, "sites": [["Gd", "2a", 0, 0, 0], ["Gd", "4e", 0, 0, 0.1798], ["Ta", "4e", 0, 0, 0.3991], ["N", "4e", 0, 0, 0.2984], ["N", "8g", 0, 0.5, 0.0839]], "relaxed_in": "r²SCAN", "before_relaxation": {"source": "a calculated one from the Open Quantum Materials Database", "space_group": "I4/mmm", "cell": {"a": 4.01, "c": 19.107}, "sites": [["Gd", "2a", 0, 0, 0], ["Gd", "4e", 0, 0, 0.1789], ["Ta", "4e", 0, 0, 0.3996], ["N", "4e", 0, 0, 0.2979], ["N", "8g", 0, 0.5, 0.0832]]}}, "values": {"formation_energy_eV_per_atom": -1.573, "energy_above_hull_meV_per_atom": 48, "cohesive_energy_eV_per_atom": 6.73, "band_gap_eV": 0.0, "states_at_fermi_level_per_eV_per_atom": 0.12, "unenhanced_sommerfeld_coefficient_mJ_per_K2_per_mol_of_atoms": 0.28, "density_g_per_cm3": 9.9, "volume_Å3_per_atom": 14.0, "magnetic_order": "antiferromagnetic", "kind_of_order_is_decided_in_this_method": false, "net_moment_μB_per_formula_unit": 0.0, "formation_energy_with_spin_orbit_eV_per_atom": -1.571, "band_gap_with_spin_orbit_eV": 0.0, "states_at_fermi_level_with_spin_orbit_per_eV_per_atom": 0.12, "dimensions_of_bonding": 3, "is_polar": false, "nearest_neighbours_Å": {"Ta–N": 1.93, "Gd–N": 2.28}, "neighbours": {"Gd1": "8 N at 2.57 Å, 8 Ta at 3.43 Å and 2 Gd at 3.45 Å [GdN₈ cube]", "Gd2": "9 N (1 at 2.28, 4 at 2.72 and 4 at 2.86 Å), 4 Ta at 3.21 Å and 1 Gd at 3.45 Å", "Ta": "5 N (1 at 1.93 and 4 at 2.03 Å) and 8 Gd (4 at 3.21 and 4 at 3.43 Å)", "N1": "1 Ta at 1.93 Å and 5 Gd (1 at 2.28 and 4 at 2.86 Å)", "N2": "2 Ta at 2.03 Å (161° apart) and 4 Gd (2 at 2.57 and 2 at 2.72 Å)"}, "shortest_distances_of_other_pairs_Å": {"Ta–Ta": 3.88}, "lowest_mixture_of_other_formulas": [{"formula": "GdTa2N4", "space_group": "Cmcm", "share_of_atoms": 0.636, "formation_energy_eV_per_atom": -1.53, "structure_is_by_analogy": true}, {"formula": "GdN", "space_group": "Fm-3m", "share_of_atoms": 0.364, "formation_energy_eV_per_atom": -1.779, "structure_is_from": "the Materials Project"}], "energy_above_that_mixture_meV_per_atom": 48}, "notes_on_the_results": {"notes": ["Through its 8 N, Gd1 shares faces with 2 Gd, edges with 4 Gd and 8 Ta, and corners with 8 Gd. Through its 9 N, Gd2 shares faces with 5 Gd and 4 Ta, edges with 4 Gd, and corners with 8 Gd and 1 Ta. Through its 5 N, Ta shares faces with 4 Gd, edges with 4 Gd, and corners with 1 Gd and 4 Ta (Ta–N–Ta 161°).", "The relaxed crystal is itself among the listed phases, one built by analogy with a form of Ce₃Ta₂N₆.", "The magnetic order is undecided, since the lowest states are too close to rank with confidence.", "Its electrons could fill whole bands, but these overlap the next by at least 1.14 eV."]}, "run_times": {"relaxation_and_ground_state": ["The learned potential PET-OMat, first guess at the structure, which DFT may not use (11 atoms): 10 s on 4 vCPUs (AMD EPYC).", "r²SCAN single point, 5 runs (11 atoms, spin-polarised): from 13 s (64 k-points) to 31 s (288 k-points, light settings) on 4 vCPUs (Intel Xeon), summing to 1.8 min.", "r²SCAN single point, 10 runs (spin-polarised): from 13 s (11 atoms, 576 k-points) to 67 s (22 atoms, 196 k-points, light settings) on 16 vCPUs (Intel Xeon), summing to 4.4 min.", "r²SCAN relaxation, 3 runs (spin-polarised): from 17 s (11 atoms, 256 k-points, 6 steps) to 2.1 min (22 atoms, 288 k-points, 5 steps) on 16 vCPUs (Intel Xeon), summing to 2.8 min.", "r²SCAN single point with band energies (22 atoms, 288 k-points, bands at 225 k-points, spin-polarised): 1.7 min on 16 vCPUs (Intel Xeon).", "r²SCAN single point with density of states (22 atoms, 80 k-points, 640-point k-mesh for the density of states, spin-polarised): 64 s on 16 vCPUs (Intel Xeon).", "r²SCAN+SOC single point with density of states (22 atoms, 80 k-points, 640-point k-mesh for the density of states): 3.6 min on 16 vCPUs (Intel Xeon).", "Together these used 3.7 vCPU-hours."]}}